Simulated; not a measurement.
{"formula": "NaCa2AcO4", "space_group": "I4/mmm", "property": "relaxed structure and formation energy", "method": {"name": "r²SCAN", "program": "dft", "known_error": "On oxides and halides in our tests, it missed measured formation enthalpies by 0.07 eV per atom and volumes by 1% on average."}, "notes": ["A learned potential took the relaxation's first steps, and DFT finished it. No distortion of lower symmetry was looked for, except any that an order of spins or orbitals brings, so the crystal may be unstable against one.", "The values with spin–orbit coupling rest on a further run, with no atom moved. All the others leave it out.", "The hull is built from a list of measured and predicted phases of these elements, in the same method. Most of those were relaxed by a learned potential and then loosely by DFT, which in a few left the potential's cell as it was.", "A label such as O1 counts that element's sites, in the structure's order.", "The formation energy is relative to bcc Na, fcc Ca, fcc Ac and O₂ molecules.", "Our list of phases has no other structure of this formula, so none was compared.", "Actinium has no stable isotope, so this crystal is radioactive.", "The gap in r²SCAN is typically 20 to 30% too narrow, by our tests.", "With spin–orbit coupling a gap in r²SCAN is usually too narrow, so it needn't be nearer the real one than the gap without."], "values": {"formation_energy_eV_per_atom": -2.935, "energy_above_hull_meV_per_atom": 73, "cohesive_energy_eV_per_atom": 5.45, "band_gap_eV": 3.37, "gap_is_direct": false, "least_direct_gap_eV": 3.4, "density_g_per_cm3": 5.31, "volume_Å3_per_atom": 15.4, "magnetic_order": "none", "formation_energy_with_spin_orbit_eV_per_atom": -2.936, "band_gap_with_spin_orbit_eV": 2.94, "least_direct_gap_with_spin_orbit_eV": 2.98, "dimensions_of_bonding": 3, "is_polar": false, "nearest_neighbours_Å": {"Ac–O": 2.47, "Ca–O": 2.47, "Na–O": 2.47}, "neighbours": {"Na": "6 O (4 at 2.47 and 2 at 2.54 Å) [NaO₆ octahedron]", "Ca": "6 O (4 at 2.47 and 2 at 2.52 Å) [CaO₆ octahedron]", "Ac": "6 O (4 at 2.47 and 2 at 2.50 Å) [AcO₆ octahedron]", "O1": "2 Na at 2.47 Å, 2 Ac at 2.47 Å and 2 Ca at 2.52 Å", "O2": "4 Ca at 2.47 Å, 1 Ac at 2.50 Å and 1 Na at 2.54 Å"}, "shortest_distances_of_other_pairs_Å": {"Na–Ac": 3.5, "Ca–Ca": 3.5, "Na–Ca": 3.53, "Ca–Ac": 3.53}, "lowest_mixture_of_other_formulas": [{"formula": "CaO", "space_group": "Fm-3m", "share_of_atoms": 0.5, "formation_energy_eV_per_atom": -3.219, "structure_is_from": "the Materials Project"}, {"formula": "NaAcO2", "space_group": "I4_1/amd", "share_of_atoms": 0.5, "formation_energy_eV_per_atom": -2.798, "structure_is_by_analogy": true}], "energy_above_that_mixture_meV_per_atom": 73}, "structure": {"cell": {"a": 4.944, "c": 10.078}, "sites": [["Na", "2a", 0, 0, 0], ["Ca", "4d", 0, 0.5, 0.25], ["Ac", "2b", 0, 0, 0.5], ["O", "4c", 0, 0.5, 0], ["O", "4e", 0, 0, 0.252]], "relaxed_in": "r²SCAN", "before_relaxation": {"source": "a calculated one from the Alexandria database", "space_group": "I4/mmm", "cell": {"a": 4.974, "c": 10.212}, "sites": [["Na", "2a", 0, 0, 0], ["Ca", "4d", 0, 0.5, 0.25], ["Ac", "2b", 0, 0, 0.5], ["O", "4c", 0, 0.5, 0], ["O", "4e", 0, 0, 0.2548]]}}, "notes_on_the_results": {"notes": ["Through its 6 O, Na shares edges with 8 Ca and 4 Ac, and corners with 4 Na (Na–O–Na 180°) and 2 Ac. Through its 6 O, Ca shares edges with 4 Na, 4 Ca and 4 Ac, and corners with 6 Ca (Ca–O–Ca 179 to 180°). Through its 6 O, Ac shares edges with 4 Na and 8 Ca, and corners with 2 Na and 4 Ac (Ac–O–Ac 180°).", "No moments survive from a start with parallel spins.", "The band gap is indirect, from Γ to the zone-boundary point k = (0, 0, 1). The least direct gap lies at the zone-boundary point k = (0, 0, 1). Here k is in the reciprocal axes of the conventional cell."]}, "run_times": {"relaxation_and_ground_state": ["The learned potential PET-MAD, first guess at the structure, which DFT may not use (8 atoms): 12 s on 4 vCPUs (AMD EPYC).", "r²SCAN single point, 3 runs (8 atoms): from 4 s (75 k-points) to 18 s (75 k-points, spin-polarised) on 4 vCPUs (Intel Xeon), summing to 35 s.", "r²SCAN relaxation (8 atoms, 75 k-points, 6 steps): 31 s on 4 vCPUs (Intel Xeon).", "r²SCAN single point with band energies, 5 runs (8 atoms, 75 k-points): from 4 s (bands at 8 k-points) to 12 s (bands at 55 k-points) on 4 vCPUs (Intel Xeon), summing to 37 s.", "r²SCAN+SOC single point with band energies (8 atoms, 75 k-points, bands at 9 k-points): 18 s on 4 vCPUs (Intel Xeon).", "r²SCAN+SOC single point with band energies (8 atoms, 75 k-points, with a search for the band edges over many further k-points): 12 s on 16 vCPUs (AMD EPYC).", "Together these used 12 vCPU-minutes."]}}